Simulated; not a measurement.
{"title": "A matched pair for the selective deposition of HfO₂: Hf(NMe₂)₄, with butanal as the inhibitor, on oxidised TiN and on HfO₂", "precursor": "Hf(NMe₂)₄ [tetrakis(dimethylamido)hafnium]", "inhibitor": "butanal", "series": ["Selective deposition: Hf(NMe₂)₄ [tetrakis(dimethylamido)hafnium], after butanal, on two surfaces. The first is each member in turn, and the second is amorphous HfO₂ with 6.7 OH per nm²", "Selective deposition: Hf(NMe₂)₄ [tetrakis(dimethylamido)hafnium], after each inhibitor, on two surfaces. The first is TiN(111), with a full layer of O in the places of the next N, and H on one O in three, and the second is amorphous HfO₂ with 6.7 OH per nm²"], "method": "Plane-wave PAW DFT, on periodic slabs. Learned potentials quenched any glass and proposed the poses and paths, and r²SCAN+rVV10 refined the lowest, so it gives the structures, bond lengths and charges. The other functionals' energies are single points on those structures, with hybrids only where the slab has a gap. A lower pose or path may exist, and only a few sorts of first reaction were searched.", "known_errors": "Such calculations failed our test of whether they predict a measured selectivity. A kinetic rule, which we fixed beforehand, turned their energies into a call of growth on one surface, on the other, or with no selectivity. It was right for 22 of 50 published cases (44%), where always saying “no selectivity” is right for 25. Of the 25 selective cases it got 6 and had 3 backwards, and it called 9 of the other 25 selective. Where all the functionals agreed it was right for 19 of 38. On 24 further cases it got 11, as does that same guess. This tests the slabs, the energies and that rule together, and says nothing of any one energy's accuracy. The simpler comparisons of rates that are given here weren't tested themselves, and neither they nor the methods' agreement should be read as a forecast of whether or where a film grows. Each surface is one small, ideal patch, which is taken to stay as it is. A rate is that of the most reactive site that was found, however scarce, so a face with few such sites can seem as reactive as one with many. Steps, grain boundaries, dirt, later reactions, the precursor's decomposition in the gas and the growth of nuclei are left out, so a ratio of first steps' rates isn't a film's selectivity. This method's transition states missed our check against measurements: r²SCAN+rVV10 put 18 of 19, mostly of small molecules on silicon and metals, lower against the gas than experiments do, and was off by 0.38 eV on average (76% of their mean size, or 3.7 decades in a rate at 250 °C), and rev-vdW-DF2 by 0.30 eV (59%). A second check judged r²SCAN+rVV10's mean errors by pass marks that we fixed beforehand. Its measurements are mostly of small molecules, and its desorptions mostly of weakly bound ones, near 200 K. The 55 free-energy barriers to desorption from metals were 22% off, mostly too high, which passes, but is no better than guessing one value for all (rev-vdW-DF2 was 30% off, mostly too low, and misses). Without Au and Ag r²SCAN+rVV10's error is 32%, which would miss. The 31 on bare oxides and graphite were 18% off, which passes (rev-vdW-DF2 was 29% off, and misses). The 20 prefactors of desorption were 1.5 decades off, mostly too high, which only just passes, but is no better than guessing one value for all. The 16 free-energy barriers to a first reaction on metals were 26% off, mostly too low, which misses (rev-vdW-DF2 was 26% off, mostly too low, and misses). The 14 free-energy barriers to a layer's decomposition on metals were 51% off, mostly too high, which misses, and is no better than guessing one value for all (rev-vdW-DF2 was 50% off, and misses). The worst was four times too high, in a perfect layer that left its fragments no free site, and 3 more layers gave no value. The 10 chances that a precursor reacts at a collision were 4.2 decades off, too high in 8, which misses, and is no better than guessing one value for all (rev-vdW-DF2 was 4.0 decades off, too high in 8, and misses). About half of those references are our estimates from the dose that saturates a face, whereas the calculation is for its best site. The 12 chances that H₂ or CH₄ reacts at a collision with a metal were 1.6 decades off, too high in 12, which passes (rev-vdW-DF2 was 1.0 decades off, too high in 10, and passes). The 43 full layers' densities were 27% off, which misses. On metals the outcome was right for 42 of 43 molecules that react on heating, and 18 of 27 that leave whole, which misses. Another 5 of its slowest cases hadn't ended. No rate was checked for a precursor of Mo, Ru or Hf, on a native oxide, or for any precursor on a layer. Our oxidised TiN ends in a closed, ordered layer, in which each O is bonded to three Ti, with no terminal OH or open Ti. In r²SCAN+rVV10 at 250 °C, eight inhibitors reacted 3 to 26 decades more slowly on it than on our amorphous TiO₂, so a real, disordered oxide on TiN may be far more reactive.", "definitions": "Energies are electronic ones, in eV, with no zero-point term. A binding energy, a top and a reaction energy count from the surface and the molecule apart, and are negative where they lie lower. A reaction's top is its highest saddle, or what stands in for one, and its products may lie higher still. Its barrier is that top above the whole molecule's bound state, as it's given. No barrier was searched between that state and the gas or a path's start, so the desorption barrier is taken as the binding's size. A reaction's values are those of the site where its path was followed, and its product may lie lower at another. A table of the fastest reaction's rates takes each method's own fastest at each temperature. A star marks what is bound to the surface, and ·H a molecule or ligand that has taken up a hydrogen.", "rates": {"about": "Rates are by transition-state theory, from each named method's energies on r²SCAN+rVV10's structures, with a value for each temperature. The spread is the range of the methods' logarithms. rev-vdW-DF2 and optB88-vdW are close kin, so their agreement shows little. Gases are ideal, with their translation, rigid rotation, symmetry number and spin. Calculated vibrations are r²SCAN+rVV10's harmonic ones, of the whole molecule and of the surface's light atoms that it engages. A small imaginary one counts as real, and any under 50 cm⁻¹ is raised to that. Estimated vibrations come from a rule of ours, which turns a gas's rigid motions into soft vibrations and is fitted to calculated ones, so their prefactors are only typical ones. On 919 calculated states, most of them outside that fit, it misses the free energy's thermal part by 12% on average (about 13-fold in a rate at 280 °C), and by far more with bulky ligands, so it's shifted to match a like calculated state where there is one. Every site is taken to cover 0.2 nm², to match the calculated one, to ignore its neighbours and to trap each molecule that strikes it while it's empty. Desorption follows from that by detailed balance. “At once” marks a constant over kT/h, about 10¹³ s⁻¹, where this theory fails and no spread is given. A reaction's rate is how fast an unreacted site is converted for good, if that were its only reaction. A product can fall back until its by-product leaves, or until a further step uses it up, which is assumed to take a second. Only the time that a site spends unreacted is counted, so a rate can exceed that step's. A reaction with no barrier, whose product lies below the bound molecule, is taken straight from the gas, with no wait as that molecule, so its rate is an upper limit. The rate includes the wait for a molecule, so it can't exceed the collisions, and methods that all reach that limit may still differ on the barrier. Tunnelling, other conformers and a weakly bound molecule's free gliding are left out, so the spread isn't the whole error. These are single steps on an ideal face, and not rates of growth.", "celsius": [150, 250, 350], "pressures_Pa": {"precursor": 10, "inhibitor": 100}}, "surfaces": {"oxidised TiN": {"is": "TiN(111), with a full layer of O in the places of the next N, and H on one O in three", "note": "The full, ordered layer is an idealised ending.", "work_function_eV": {"r²SCAN+rVV10": 3.53}}, "HfO₂": {"is": "amorphous HfO₂ with 6.7 OH per nm²", "note": "This is one patch of 1.2 nm² of one glass, whose sites differ from each other and from other patches'.", "slab's_band_edges_from_the_vacuum_eV": {"r²SCAN+rVV10": {"highest_filled": -5.69, "lowest_empty": -1.4}, "HSE06-D3(BJ)": {"highest_filled": -6.39, "lowest_empty": -1.07}}}}, "precursor_on_the_clean_surfaces": {"oxidised TiN": {"cell": "0.93 nm², 112 atoms before the gas, 3×3 k-points and 540 eV", "doubts": ["Some of these results are doubtful; see the notes after them."], "whole_molecule": {"held_by": "no bond or hydrogen bond, going by distances", "shortest_distances_Å": {"its H to the face's H": 2.07}, "bader_charge_of_the_bound_molecule_e": 0.02, "binding_energy_eV": {"r²SCAN+rVV10": -0.66, "rev-vdW-DF2": -0.55, "optB88-vdW": -0.79, "spread": "0.24 eV (36%)"}, "vibrations": "calculated", "desorption": {"log10_rate_constant_per_second": {"r²SCAN+rVV10": [11.6, 12.9, "at once"], "rev-vdW-DF2": ["at once", "at once", "at once"], "optB88-vdW": [10.1, 11.7, 12.7]}}}, "fastest_reaction_by_r²SCAN+rVV10_at_250_C": {"equation": "O–H* + Hf(NMe₂)₄ → O–Hf(NMe₂)₃* + HNMe₂, with further changes of bonds", "doubts": ["Some of these results are doubtful; see the notes after them."], "sort": "exchange of its NMe₂ with the face's O–H", "desorption_barrier_of_the_by_product_eV": "The products lie under 0.1 eV higher apart than where the path ended, which may be a strained state.", "vibrations": "calculated", "notes_on_the_results": {"doubts": ["No barrier was found on the path to its product, so its rate is an upper limit.", "Bonds other than its own changed too, and the energies include that.", "On its path the molecule comes near its periodic image, so the values include that contact."]}}, "log10_rate_of_the_fastest_reaction_per_site_per_second": {"r²SCAN+rVV10": [4.1, 4.1, 4.0], "rev-vdW-DF2": [4.1, 4.1, 4.0], "optB88-vdW": [4.1, 4.1, 4.0], "spread": [0.0, 0.0, 0.0]}, "notes_on_the_results": {"doubts": ["The search for poses also met a reacted state (Hf(NMe₂)₄ → HfC₈H₂₄N₄(H₂)*, with what it took from the face in brackets) at about -3.7 eV in r²SCAN+rVV10, below the bound molecule and every product on the surface that is given. No path to it is given, so the molecule may be held more firmly than these values and rates suggest."]}}, "HfO₂": {"cell": "1.19 nm², 105 atoms before the gas, 1×1 k-points and 540 eV", "doubts": ["Some of these results are doubtful; see the notes after them."], "whole_molecule": {"held_by": "1 bond between its Hf and the face's O, 1 bond between its N and the face's Hf and 1 hydrogen bond between its N and the face's H", "shortest_distances_Å": {"its Hf to the face's O": 2.13, "its N to the face's Hf": 2.33, "its N to the face's H": 1.88}, "its_most_stretched_bond": "Hf–N, by 11%", "bader_charge_of_the_bound_molecule_e": 0.07, "binding_energy_eV": {"r²SCAN+rVV10": -2.19, "rev-vdW-DF2": -1.83, "optB88-vdW": -2.14, "HSE06-D3(BJ)": -2.18, "ωB97M-V": -2.24, "spread": "0.41 eV (19%)"}, "vibrations": "calculated", "desorption": {"log10_rate_constant_per_second": {"r²SCAN+rVV10": [-2.5, 2.2, 5.5], "rev-vdW-DF2": [1.7, 5.7, 8.3], "optB88-vdW": [-1.9, 2.7, 5.9], "HSE06-D3(BJ)": [-2.4, 5.5], "ωB97M-V": [-3.2, 1.7, 5.0]}}}, "fastest_reaction_by_r²SCAN+rVV10_at_250_C": {"equation": "O–H* + Hf(NMe₂)₄ → O–Hf(NMe₂)₃* + HNMe₂", "doubts": ["Some of these results are doubtful; see the notes after them."], "sort": "exchange of its NMe₂ with the face's O–H", "lengths_at_its_top_Å": {"O–H, parting": 1.1, "H–N, forming": 1.5, "Hf–O, forming": 2.56}, "barrier_eV": {"r²SCAN+rVV10": 0.13, "rev-vdW-DF2": 0.16, "optB88-vdW": 0.12, "HSE06-D3(BJ)": 0.13, "ωB97M-V": 0.11, "spread": "0.05 eV (38%)"}, "desorption_barrier_of_the_by_product_eV": {"r²SCAN+rVV10": 1.08, "rev-vdW-DF2": 0.94, "optB88-vdW": 1.08, "HSE06-D3(BJ)": 0.92, "ωB97M-V": 1.17, "spread": "0.25 eV (23%)"}, "vibrations": "calculated and estimated", "notes_on_the_results": {"doubts": ["Another proposed path, which might be lower, came to nothing in DFT."]}}, "log10_rate_of_the_fastest_reaction_per_site_per_second": {"r²SCAN+rVV10": [4.1, 4.1, 4.0], "rev-vdW-DF2": [4.1, 4.1, 3.9], "optB88-vdW": [4.1, 4.1, 4.0], "HSE06-D3(BJ)": [4.1, 4.1, 4.0], "ωB97M-V": [4.1, 4.1, 4.0], "spread": [0.0, 0.0, 0.1]}, "other_reactions": [{"equation": "Hf(NMe₂)₄ → HfC₈H₂₄N₄(H)*, with what it took from the face in brackets", "no_result": "DFT followed it, but its top, its product or its rate was unsound, so its values are left out. As calculated it wasn't clearly faster than those that are given, though it might be."}, {"equation": "Hf(NMe₂)₄ → Hf(NMe₂)₃* + NMe₂*", "no_result": "DFT followed it, but its top, its product or its rate was unsound, so its values are left out. As calculated it wasn't clearly faster than those that are given, though it might be."}], "notes_on_the_results": {"doubts": ["The face has rearranged under the bound molecule, in that 1 of its Hf–O bonds parted. The binding includes that, and no barrier to it was searched for."]}}}, "inhibitor_on_the_clean_surfaces": {"oxidised TiN": {"cell": "0.93 nm², 112 atoms before the gas, 3×3 k-points and 540 eV", "whole_molecule": {"held_by": "1 hydrogen bond between its O and the face's H", "shortest_distances_Å": {"its O to the face's H": 1.72}, "bader_charge_of_the_bound_molecule_e": 0.02, "binding_energy_eV": {"r²SCAN+rVV10": -0.79, "rev-vdW-DF2": -0.7, "optB88-vdW": -0.85, "spread": "0.15 eV (19%)"}, "vibrations": "calculated", "desorption": {"log10_prefactor_per_second_at_250_C": 17.3, "log10_rate_constant_per_second": {"r²SCAN+rVV10": [9.2, 10.7, 11.8], "rev-vdW-DF2": [10.3, 11.6, 12.5], "optB88-vdW": [8.5, 10.2, 11.3], "spread": [1.8, 1.4, 1.2]}}}, "fastest_reaction_by_r²SCAN+rVV10_at_250_C": {"equation": "O–H* + butanal → O–(butanal·H)*", "doubts": ["Some of these results are doubtful; see the notes after them."], "sort": "addition of the face's O–H across its C=O bond", "lengths_at_its_top_Å": {"O–H, parting": 1.34, "H–O, forming": 1.11, "C–O, forming": 2.05}, "bader_charge_of_the_gas's_atoms_at_its_end_e": -0.04, "barrier_eV": {"r²SCAN+rVV10": 0.4, "rev-vdW-DF2": 0.38, "optB88-vdW": 0.41, "spread": "0.03 eV (7%)"}, "top_eV": {"r²SCAN+rVV10": -0.39, "rev-vdW-DF2": -0.32, "optB88-vdW": -0.44, "spread": "0.12 eV (31%)"}, "reaction_energy_eV": {"r²SCAN+rVV10": -0.89, "rev-vdW-DF2": -0.75, "optB88-vdW": -0.85, "spread": "0.14 eV (16%)"}, "vibrations": "calculated", "log10_prefactor_per_second_at_250_C": 11.6, "notes_on_the_results": {"doubts": ["By r²SCAN+rVV10 at 250 °C its product mostly falls back, so its rate rests on the assumed further step, and would be higher if that is quicker.", "Its reaction energy is that of a lower form of the product, to which no way was calculated."]}}, "log10_rate_of_the_fastest_reaction_per_site_per_second": {"r²SCAN+rVV10": [-5.1, -6.8, -8.0], "rev-vdW-DF2": [-6.9, -8.2, -9.1], "optB88-vdW": [-5.7, -7.3, -8.3], "spread": [1.8, 1.4, 1.1]}, "other_reactions": [{"equation": "butanal → C₄H₇O* + H*, by C–H scission", "doubts": ["Some of these results are doubtful; see the notes after them."], "r²SCAN+rVV10": {"top_eV": 2.76, "reaction_energy_eV": 2.11}, "notes_on_the_results": {"doubts": ["At 250 °C its product mostly falls back.", "Another proposed path, which might be lower, came to nothing in DFT."]}}]}, "HfO₂": {"cell": "1.19 nm², 105 atoms before the gas, 1×1 k-points and 540 eV", "whole_molecule": {"held_by": "1 bond between its O and the face's Hf", "shortest_distances_Å": {"its O to the face's Hf": 2.38}, "bader_charge_of_the_bound_molecule_e": 0.0, "binding_energy_eV": {"r²SCAN+rVV10": -1.22, "rev-vdW-DF2": -1.01, "optB88-vdW": -1.24, "HSE06-D3(BJ)": -1.23, "ωB97M-V": -1.28, "spread": "0.27 eV (22%)"}, "vibrations": "calculated", "desorption": {"log10_prefactor_per_second_at_250_C": 17.8, "log10_rate_constant_per_second": {"r²SCAN+rVV10": [4.5, 7.1, 8.8], "rev-vdW-DF2": [7.0, 9.1, 10.5], "optB88-vdW": [4.4, 7.0, 8.7], "HSE06-D3(BJ)": [4.5, 7.0, 8.7], "ωB97M-V": [3.9, 6.5, 8.3], "spread": [3.1, 2.6, 2.2]}}}, "fastest_reaction_by_r²SCAN+rVV10_at_250_C": {"equation": "butanal → C₄H₇O* + H*, as an enolate", "doubts": ["Some of these results are doubtful; see the notes after them."], "sort": "loss of a proton from the carbon next to its C=O", "lengths_at_its_top_Å": {"C–H, parting": 1.37, "H–O, forming": 1.28, "O–Hf, forming": 2.19}, "bader_charge_of_the_gas's_atoms_at_its_end_e": -0.1, "barrier_eV": {"r²SCAN+rVV10": 0.86, "rev-vdW-DF2": 0.85, "optB88-vdW": 0.95, "HSE06-D3(BJ)": 0.96, "ωB97M-V": 1.2, "spread": "0.35 eV (41%)"}, "top_eV": {"r²SCAN+rVV10": -0.36, "rev-vdW-DF2": -0.16, "optB88-vdW": -0.28, "HSE06-D3(BJ)": -0.27, "ωB97M-V": -0.08, "spread": "0.28 eV (78%)"}, "reaction_energy_eV": {"r²SCAN+rVV10": -0.99, "rev-vdW-DF2": -0.76, "optB88-vdW": -0.91, "HSE06-D3(BJ)": -1.02, "ωB97M-V": -0.86, "spread": "0.26 eV (26%)"}, "vibrations": "calculated", "log10_prefactor_per_second_at_250_C": 12.6, "notes_on_the_results": {"doubts": ["By r²SCAN+rVV10 at 250 °C its product mostly falls back, so its rate rests on the assumed further step, and would be higher if that is quicker.", "Its reaction energy is that of a lower form of the product, to which no way was calculated."]}}, "log10_rate_of_the_fastest_reaction_per_site_per_second": {"r²SCAN+rVV10": [-5.0], "rev-vdW-DF2": [-4.0, -5.7, -6.8], "optB88-vdW": [-3.4, -4.3, -5.6], "HSE06-D3(BJ)": [-2.0, -3.2, -4.7], "ωB97M-V": [-4.2, -4.6, -5.8]}, "other_reactions": [{"equation": "butanal → butanal*, bound by its C and its O", "r²SCAN+rVV10": {"top_eV": -0.85, "reaction_energy_eV": -0.92}, "notes_on_the_results": {"doubts": ["At 250 °C its product mostly falls back."]}}, {"equation": "O–H* + butanal → O–(butanal·H)*", "r²SCAN+rVV10": {"reaction_energy_eV": -0.75}, "notes_on_the_results": {"doubts": ["At 250 °C its product mostly falls back.", "A neighbouring proton served, and at the path's end its group hasn't got the reacting group's own in return."]}}]}}, "inhibitor_layers": {"oxidised TiN": {"no_layer": "No layer was built, since by r²SCAN+rVV10 the whole molecule leaves within a second even at 100 °C, and no reaction that was found would leave a lasting product within an hour at 1 kPa and up to 400 °C."}, "HfO₂": {"no_layer": "No layer was built, since by r²SCAN+rVV10 the whole molecule leaves within a second even at 100 °C, and no reaction that was found would leave a lasting product within an hour at 1 kPa and up to 400 °C."}}, "comparison": {"about": "These are calculated steps on ideal slabs, and no forecast of whether or where a film grows, even where the methods agree. A rule that we built on such steps called 22 of 50 published cases of selective deposition rightly (44%), where always saying “no selectivity” gets 25. What follows comes from the same states as the rates above. The precursor's uptake is how often an empty site gains it for at least a second. Where the bound molecule stays that long, every collision is assumed to count, less any that a calculated saddle before that state turns back. Otherwise it's the collisions times the chance of its likeliest reaction that leaves its central atom there. It has a range where a product can fall back or carry that atom off, or where the whole molecule, if it ignored its neighbours, would fill most sites but leaves within a second, as the further step that uses that state up takes a second or no time. Where r²SCAN+rVV10 has a by-product leave within that second, its calculated exit is the further step, and gives no range. By our own criterion the inhibitor stays where a lone molecule takes the layer's form within 100 s at 100 Pa, and then can't return to the gas within a second. A form that loses an H to a metal, or an acidic one to a bare metallic nitride's N or a metal's adsorbed O (whose hop to the metal is assumed), stays instead unless it's over 0.2 eV uphill in free energy, with that H adsorbed or gone as H₂ at 0.1 Pa, and always where we lack the H's energy. The layer is then taken to be complete, unless heat removes one of its molecules, or takes one over the top of a scission on a metal (other than a β hydrogen's), within a second, which may only thin it, and the precursor then has no rate. Nor has it where a form that wouldn't last crosses such a top, or loses one of two fragments other than H, sooner than it returns to the gas. Otherwise, where no form stays the surface is taken to be clean, though a few molecules may still break there, and where only another form does, whose layer wasn't calculated, the precursor has no rate. A layer is full by our own cut-off on what a further molecule gains, and a missing molecule's site is as it was before the inhibitor came. Further bonds, cross-links and reactions of a molecule's leftover ligands are left out, and only a few sorts of loss were searched. A form that has given off a by-product is assumed not to return, though on a hydroxylated oxide it might, by taking a neighbouring OH's proton.", "the_inhibitor's_fate": {"oxidised TiN": {"r²SCAN+rVV10": ["doesn't stay", "doesn't stay", "doesn't stay"], "rev-vdW-DF2": ["doesn't stay", "doesn't stay", "doesn't stay"], "optB88-vdW": ["doesn't stay", "doesn't stay", "doesn't stay"]}, "HfO₂": {"r²SCAN+rVV10": ["doesn't stay", "doesn't stay", "doesn't stay"], "rev-vdW-DF2": ["doesn't stay", "doesn't stay", "doesn't stay"], "optB88-vdW": ["doesn't stay", "doesn't stay", "doesn't stay"], "HSE06-D3(BJ)": ["doesn't stay", "doesn't stay", "doesn't stay"], "ωB97M-V": ["doesn't stay", "doesn't stay", "doesn't stay"]}}, "log10_of_the_precursor's_uptake_on_oxidised TiN_over_that_on_HfO₂": {"without the inhibitor": {"r²SCAN+rVV10": [0.0, 0.0, 0.0], "rev-vdW-DF2": [0.0, 0.0, 0.2], "optB88-vdW": [0.0, 0.0, 0.0], "spread": [0.0, 0.0, 0.2]}}, "at_250_C": {"the inhibitor": "By r²SCAN+rVV10, on oxidised TiN the inhibitor doesn't stay, and on HfO₂ it doesn't stay. On oxidised TiN that is the result of our closed, ordered layer of O, and a disordered oxide may well take the inhibitor up. On HfO₂ the inhibitor might stay by a reaction that was only partly calculated.", "without the inhibitor": "By r²SCAN+rVV10, on oxidised TiN the precursor is taken up by reacting (O–H* + Hf(NMe₂)₄ → O–Hf(NMe₂)₃* + HNMe₂, with further changes of bonds), at about 10^4 s⁻¹. On oxidised TiN DFT didn't search for a barrier on the way to that path's start, so the rate may be too high. On HfO₂ the precursor is taken up by reacting (O–H* + Hf(NMe₂)₄ → O–Hf(NMe₂)₃* + HNMe₂), at about 10^4 s⁻¹. Its calculated uptake is within tenfold on the two by all 3 methods. It's over 1 s⁻¹ on both by all 3 methods."}}}